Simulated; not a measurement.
{"formula": "Na5PS4F2", "space_group": "Amm2", "property": "orbital make-up of the electronic states", "method": {"name": "r²SCAN, with Löwdin's projections of the states", "program": "our DFT code", "known_error": "In our tests on 61 crystals, our DFT code and VASP agreed within 0.05 eV on a centre and 1 point on a share nine times in ten, but another choice of orbitals often changes a share by 10 to 60% of itself, and typically moves a centre by 0.1 eV, or by 0.3 for an early metal's d and 0.7 for a metal's p."}, "notes": ["Our DFT code projects the states on free atoms' orbitals, made orthogonal by Löwdin's method, and our own script averages over energy, so counts and shares are approximate.", "A shell's centre is the mean energy of the middle 80% of its filled states, over all its element's atoms, and its marks are the means around their 10% and 90% points. Its count includes its share of the bonds, so a formally empty shell has one too.", "What a shell has below the lowest energy that is counted, as in the 2s bands of N, O and F, is left out, so its count can be short.", "Energies are from the valence-band top, and states are counted down to −12 eV. A shell may have gaps between its marks, so its centre is a mean and needn't be a level. Weight in a distant band can pull a mark far out, and the centre too.", "The shares of the highest filled and the lowest empty state are means over any states that are degenerate with them. Those within 0.3 eV can differ, since a flatter band nearby can outweigh that state.", "The remaining notes are on the crystal's structure and ground state.", "The gap in r²SCAN is typically 20 to 30% too narrow, by our tests."], "caution": "Some of these results are doubtful; see the notes after them.", "structure": {"cell": {"a": 7.273, "b": 10.63, "c": 6.154}, "sites": [["Na", "2a", 0, 0, 0], ["Na", "8f", 0.2162, 0.2144, 0.3815], ["P", "2b", 0.5, 0, 0.8698], ["S", "4c", 0.266, 0, 0.6815], ["S", "4e", 0.5, 0.1542, 0.0686], ["F", "4d", 0, 0.1957, 0.1212]], "relaxed_in": "r²SCAN", "starting_structure": "a calculated one, made by putting other elements into a structure from the Materials Project or the Crystallography Open Database and relaxing it with the learned potential PET-OMat"}, "values": {"filled_shells": {"P 3p": {"electrons_per_atom": 1.7, "centre_eV": -4.65, "lower_mark_eV": -4.9, "upper_mark_eV": -4.2}, "S 3p": {"electrons_per_atom": 4.8, "centre_eV": -1.88, "lower_mark_eV": -4.8, "upper_mark_eV": -0.5}, "F 2p": {"electrons_per_atom": 5.8, "centre_eV": -3.96, "lower_mark_eV": -4.2, "upper_mark_eV": -3.7}}, "shares_within_0.3_eV_of_the_valence_band_top_percent": {"S 3p": 98, "the rest": 2}, "shares_within_0.3_eV_of_the_conduction_band_bottom_percent": {"S 3p": 43, "P 3p": 3, "F 2p": 1, "the rest": 53}, "shares_of_the_highest_filled_state_percent": {"S 3p": 98, "the rest": 1}, "shares_of_the_lowest_empty_state_percent": {"S 3p": 46, "F 2p": 1, "the rest": 53}}, "ground_state": {"method": "r²SCAN", "program": "our DFT code", "energy_above_hull_meV_per_atom": 38, "magnetic_order": "none"}, "notes_on_the_results": {"notes": ["The rest of the states lies in shells that aren't named, such as most elements' outer s, or in no orbital, as between the atoms. At the conduction-band bottom it is so large that the named shells are a poor description. Most metals' empty p shells aren't projected on, so their neighbours' counts and shares take in part of that weight."]}, "run_times": {"this_property": ["Our DFT code, r²SCAN single point with density of states (12 atoms, 100 k-points, 968-point k-mesh for the density of states): 32 s on 16 vCPUs (Intel Xeon)."]}}